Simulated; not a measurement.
{"formula": "SrYAgS3", "space_group": "Pnma", "property": "refractive index and optical absorption", "method": {"name": "r²SCAN by independent particles, moved to HSE06's gap, without excitons, local fields, phonons or spin–orbit coupling", "program": "dft", "known_error": "In our tests on 54 crystals with direct gaps over 1.2 eV, it missed the refractive index measured below the gap by 3% on average, while Abbe numbers were about a quarter too high, and absorption near the edge was often only half the measured."}, "notes": ["The onsets share the error of HSE06's gap. In our tests on 80 compounds of Cu or Ag, HSE06 missed the measured gap by 0.35 eV on average, and was usually too narrow.", "The remaining notes are on the crystal's structure and ground state.", "r²SCAN puts Cu's and Ag's filled d levels too high, so such a compound's gap is typically 0.6 to 1.1 eV too narrow, and can close."], "caution": "The crystal's structure or ground state is in some doubt; see the notes after the results.", "values": {"refractive_index_at_long_wavelengths": 2.39, "electronic_permittivity": 5.71, "refractive_index_at_589_nm": 2.54, "refractive_index_at_589_nm_by_polarisation": {"along a": 2.52, "along b": 2.55, "along c": 2.55}, "birefringence_at_long_wavelengths": 0.021, "birefringence_at_589_nm": 0.035, "abbe_number": null, "onset_of_direct_absorption_at_1_per_μm_eV": 2.58, "onset_above_band_gap_eV": 0.2, "onset_of_direct_absorption_at_10_per_μm_eV": 3.65, "direct_absorption_at_589_nm_per_μm": 0, "efficiency_of_an_ideal_solar_cell_0.5_μm_thick_by_direct_absorption_percent": 8.1}, "structure": {"cell": {"a": 13.391, "b": 4.031, "c": 10.454}, "sites": [["Ag", "4c", 0.0021, 0.25, 0.092], ["Sr", "4c", 0.2684, 0.25, 0.5406], ["Y", "4c", 0.4843, 0.25, 0.8312], ["S", "4c", 0.1162, 0.25, 0.8743], ["S", "4c", 0.1434, 0.25, 0.2517], ["S", "4c", 0.3967, 0.25, 0.0663]], "relaxed_in": "r²SCAN", "starting_structure": "a calculated one from the Open Quantum Materials Database"}, "ground_state": {"method": "r²SCAN", "program": "dft", "energy_above_hull_meV_per_atom": 25, "magnetic_order": "none"}, "notes_on_the_results": {"notes": ["Every transition is moved up by 0.56 eV, which makes the least direct gap 2.38 eV, as in HSE06. That is also its band gap.", "The transition across r²SCAN's least direct gap, at Γ, is forbidden or nearly so: its Kane energy 2|p|²/m is under 0.01 eV. The first transition at that point whose mean Kane energy is 1 eV or more lies 1.46 eV higher.", "Some polarisation reaches 1 per μm at 2.53 eV, and at 2.96 eV all of them do, a spread of 0.43 eV. By axis, it is first reached at 2.96 eV along a, 2.53 eV along b and 2.92 eV along c. In between, the strongest absorption falls back to 1.6 per μm, at 2.78 eV.", "Up to 9 eV, the mean ε₂, smoothed by 0.1 eV, has peaks of 7.6 at 4.6 eV and 7.2 at 6.6 eV.", "The mean index rises by 0.1631 from 656 to 486 nm, for an Abbe number of 9.4, which doesn't count, since the crystal absorbs at or near those wavelengths.", "Sunlight (AM1.5G) offers 7.8 mA/cm² above the band gap of 2.38 eV, of which a film 500 nm thick on a mirror, with no reflection at its front, absorbs 4.3. With only the radiative loss of a perfect absorber with that gap, a film's efficiency would be 8.1%.", "The remaining notes are on the crystal's structure and ground state.", "Another structure of this formula, one from OQMD in space group C2/m, lies 21 meV per atom below the crystal."]}, "run_times": {"this_property": ["HSE06 single point with band energies (24 atoms, 24 k-points, bands at 2 k-points): 33 s on 32 vCPUs (Intel Xeon).", "r²SCAN single point with independent-particle optics (24 atoms, 40 k-points, 20-point k-mesh for the optics, 260 bands, k·p interpolation between the k-points): 3.1 min on 4 vCPUs (AMD EPYC).", "r²SCAN single point with independent-particle optics (24 atoms, 40 k-points, 1 k-point for the optics, 81 empty bands): 47 s on 4 vCPUs (AMD EPYC).", "Together these used 33 vCPU-minutes."]}}